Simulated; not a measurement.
{"formula": "BaRhZn4", "space_group": "Pmma", "property": "electric field gradients and quadrupole couplings", "method": {"name": "r²SCAN", "program": "dft", "known_error": "In our tests on 74 crystals, 83 quadrupole couplings of various elements lay typically 10% from the measured ones, and within 25% four times in five, though small ones can be far off."}, "notes": ["The gradients are for atoms at rest. Vzz is the tensor's principal value of largest size. A coupling is the size of eQVzz/h, for the isotope's tabulated quadrupole moment Q (Stone, IAEA, INDC(NDS)-0833, 2021). A site's number counts its element's sites in the structure's order."], "caution": "Some of these results are doubtful; see the notes after them.", "structure": {"cell": {"a": 7.958, "b": 4.043, "c": 7.662}, "sites": [["Ba", "2e", 0.25, 0, 0.4112], ["Rh", "2e", 0.25, 0, 0.8113], ["Zn", "2a", 0, 0, 0], ["Zn", "2f", 0.25, 0.5, 0.0478], ["Zn", "4j", 0.0564, 0.5, 0.7665]], "relaxed_in": "r²SCAN", "starting_structure": "a guess, made by putting other elements into a known structure and scaling its cell"}, "values": {"sites": {"Ba": {"Vzz_1e21_V_per_m2": -3.47, "asymmetry": 0.66, "isotope": "137Ba", "quadrupole_coupling_size_MHz": 19.8, "highest_NQR_line_MHz": 10.6}, "Rh": {"Vzz_1e21_V_per_m2": -6.95, "asymmetry": 0.73}, "Zn1": {"Vzz_1e21_V_per_m2": -11.3, "asymmetry": 0.2, "Vzz_axis": "towards a neighbouring Rh", "isotope": "67Zn", "quadrupole_coupling_size_MHz": 33.4, "highest_NQR_line_MHz": 9.95}, "Zn2": {"Vzz_1e21_V_per_m2": 3.6, "asymmetry": 0.74, "Vzz_axis": "along a", "isotope": "67Zn", "quadrupole_coupling_size_MHz": 10.6, "highest_NQR_line_MHz": 2.93}, "Zn3": {"Vzz_1e21_V_per_m2": 4.82, "asymmetry": 0.74, "Vzz_axis": "at 86° to its shortest bond (to Rh)", "isotope": "67Zn", "quadrupole_coupling_size_MHz": 14.2, "highest_NQR_line_MHz": 3.93}}}, "ground_state": {"method": "r²SCAN", "program": "dft", "energy_above_hull_meV_per_atom": 66, "magnetic_order": "none"}, "notes_on_the_results": {"notes": ["At Ba and Rh, a coarser mesh of k-points may change the gradient by up to a quarter, or by 0.04 × 10²¹ V/m² where it is small.", "The remaining notes are on the crystal's structure and ground state.", "The crystal's relaxation moved far from the starting structure."]}, "run_times": {"this_property": ["r²SCAN single point with electric field gradients, 2 runs (12 atoms): 11 s (784 k-points) and 12 s (360 k-points) on 16 vCPUs (AMD EPYC)."]}}